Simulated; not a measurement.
{"reaction": "GaH2Me → GaH + CH4", "what": "Reductive elimination of H–Me from dihydrido(methyl)gallium, in the gas", "ligands": {"Me": "methyl"}, "about": "Each species is calculated as one uncharged molecule in vacuum, in its lowest form found, whatever its form in a real solid, liquid or vapour. Molecules are chosen to fill series, and some have never been made.", "series": ["Reductive elimination of H–Me from MH2Me, in the gas", "Reductive elimination of H–X from GaH2X, in the gas"], "method": {"program": "Our DFT code, in Gaussian basis sets, with all electrons and scalar relativity (X2C).", "structures": "Shapes, conformers and spins were searched with the learned potential OrbMol-v2. The lowest few of each spin were then relaxed in PBE0-D3(BJ), which also gave the harmonic vibrations. That used x2c-TZVPPall on C and H, and the energies' basis on other atoms.", "energies": "Single points on those structures, each with a search for lower electronic states, in x2c-TZVPPall (quadruple zeta from K on) with added diffuse functions, and with no counterpoise correction. Open shells are unrestricted, and so is a singlet where that lowers it. Each species has the spin that is lowest in ωB97M-V, which is the main method. ωB97M(2) is a double hybrid.", "CCSD(T)": "On restricted Hartree–Fock orbitals, in x2c-TZVPPall, plus MP2's change on going to x2c-QZVPPall with added diffuse functions. Hf to Hg instead have cc-pwCVTZ-PP and cc-pwCVQZ-PP, with core potentials. The valence is correlated, with any shells just under it, and the rest is frozen. It isn't extrapolated to a complete basis.", "ωB97M-V in PySCF": "A repeat in a second code, PySCF, on the same structures, in def2-TZVPPD, which has core potentials beyond Kr and otherwise no relativity.", "thermal_terms": "An ideal gas at 1 bar, of rigid rotors with PBE0-D3(BJ)'s unscaled harmonic vibrations. The entropy of modes under about 100 cm⁻¹ is damped by Grimme's formula. Only one conformer counts, so entropies and free energies of floppy molecules are rough. All the methods share these terms, and the spin–orbit shift.", "charges_and_bond_orders": "Intrinsic charges and spin populations come from our DFT code's own form of intrinsic atomic orbitals, and bond orders are Wiberg–Mayer indices in similar orbitals.", "spin_orbit_coupling": "Only degenerate radicals' first-order lowering is counted, from their PBE0 orbitals, or for a free atom from our DFT code's built-in PBE atom."}, "check_against_measurements": "This reaction counts as unchecked, as the check had too few cases like it. On 16 measured enthalpies of reductive elimination (of H2, CH4, SiH4 or a halogen, mostly from groups 13 and 14), ωB97M-V is off by a mean of 11 kJ/mol (3.7%), and passes the marks that were set beforehand.", "check_of_the_search": "Of 139 random reactions that were searched again, with 2.5 times the effort and other random starts, 0 of 263 species and 2 of 32 saddles came out over 4 kJ/mol lower. The largest fall in a barrier was 41 kJ/mol (13%). The reaction enthalpies moved by a mean of 0.1 kJ/mol (0.04%). That leaves out 1 whose repeat hadn't ended.", "products_less_reactants": {"enthalpy_at_298_K_kJ_per_mol": {"ωB97M-V": 42.4, "PBE0-D3(BJ)": 50.7, "r²SCAN-D4": 60.1, "ωB97M(2)": 48.2, "CCSD(T)": 41.4, "ωB97M-V in PySCF": 51.0}, "agreement": "The 6 values agree on its sign. They span 19 kJ/mol, or 44% of ωB97M-V's.", "its_parts_kJ_per_mol": {"ωB97M-V electronic energy": 38.4, "spin–orbit shift": 0.0, "PBE0-D3(BJ) zero-point energy": 0.1, "heating to 298 K": 3.9}, "PBE0-D3(BJ)_entropy_at_298_K_J_per_mol_K": 107, "ωB97M-V_Gibbs_energy_at_1_bar_kJ_per_mol": {"298 K": 11, "500 K": -12, "700 K": -33}, "D3(BJ)_dispersion's_part_of_PBE0's_value_kJ_per_mol": 3.6}, "barrier": {"path": "One step, in the reactant's spin, in which a hydrogen moves from the centre to the ligand, which leaves. No other mechanism was searched, and one may be faster.", "search": "It's the lowest found in 16 tries with the learned potential OrbMol-v2, refined in PBE0-D3(BJ). It was followed downhill to both sides in PBE0-D3(BJ) too.", "check_against_measurements": "This reaction counts as unchecked, as the check had too few cases like it. A check on 9 measured activation energies (of β-hydride elimination from alkyls of B, Al and Ga, and of the decay of SiH4, Si2H6 and GeH4) missed its marks, as only 5 gave a saddle in PBE0. With ωB97M-V added for such saddles, 9 of the same cases give one, and ωB97M-V is off by a mean of 10 kJ/mol (6.3%), and most on Si2H6, whose saddle lies under its products. Its changes between like molecules are 83% off, and too few are clear for a verdict.", "from_the_separate_reactants_to_the_saddle_without_tunnelling": {"enthalpy_at_298_K_kJ_per_mol": {"ωB97M-V": 271.4, "PBE0-D3(BJ)": 255.9, "r²SCAN-D4": 245.3, "ωB97M(2)": 276.1, "CCSD(T)": 260.6, "ωB97M-V in PySCF": 275.5}, "agreement": "The 6 values agree on its sign. They span 31 kJ/mol, or 11% of ωB97M-V's.", "its_parts_kJ_per_mol": {"ωB97M-V electronic energy": 276.9, "spin–orbit shift": 0.0, "PBE0-D3(BJ) zero-point energy": -5.3, "heating to 298 K": -0.3}, "PBE0-D3(BJ)_entropy_at_298_K_J_per_mol_K": 3, "ωB97M-V_Gibbs_energy_at_1_bar_kJ_per_mol": {"298 K": 271, "500 K": 269, "700 K": 268}, "D3(BJ)_dispersion's_part_of_PBE0's_value_kJ_per_mol": -0.4}, "saddle_in_PBE0-D3(BJ)": {"imaginary_wavenumber_cm⁻¹": 1244, "breaking": [{"bond": "Ga–H", "length_Å": 1.531, "order": 0.78}, {"bond": "Ga–C", "length_Å": 2.307, "order": 0.81}], "forming": [{"bond": "C–H", "length_Å": 1.784, "order": 0.17}], "moving_hydrogen's_intrinsic_charge_e": 0.05, "centre's_intrinsic_charge_e": 0.28, "atoms_Å": "Ga 0.000 0.000 0.000; H 0.019 0.014 -1.540; H 0.895 0.219 1.224; C 2.236 0.562 0.098; H 2.695 -0.245 -0.475; H 2.255 1.498 -0.462; H 2.752 0.686 1.048"}}, "rates": {"method": "Transition-state theory for this one path, with no tunnelling or recrossing. It's capped where the step or its reverse would outrun the collisions of hard spheres 5 Å across. It's the forward rate alone, in the high-pressure limit, so a small molecule at a reactor's pressure can be far slower, and a surface far faster. The rates aren't checked against measurements, and an error of 10 kJ/mol changes one 8-fold at 300 °C. The methods share their entropies, whose error can be tenfold too, and isn't in the spread.", "200 °C": {"log10_of_the_rate_per_s": {"ωB97M-V": -16.7, "PBE0-D3(BJ)": -15.0, "r²SCAN-D4": -13.9, "ωB97M(2)": -17.3, "CCSD(T)": -15.6}, "spread_across_methods_in_powers_of_ten": 3.4, "in_ωB97M-V": {"set_by": "the saddle", "ΔH_kJ_per_mol": 271, "log10_of_the_prefactor_of_exp(−ΔH/RT)_per_s": 13.2}}, "300 °C": {"log10_of_the_rate_per_s": {"ωB97M-V": -11.4, "PBE0-D3(BJ)": -10.0, "r²SCAN-D4": -9.0, "ωB97M(2)": -11.8, "CCSD(T)": -10.4}, "spread_across_methods_in_powers_of_ten": 2.8, "in_ωB97M-V": {"set_by": "the saddle", "ΔH_kJ_per_mol": 271, "log10_of_the_prefactor_of_exp(−ΔH/RT)_per_s": 13.3}}, "400 °C": {"log10_of_the_rate_per_s": {"ωB97M-V": -7.6, "PBE0-D3(BJ)": -6.4, "r²SCAN-D4": -5.6, "ωB97M(2)": -8.0, "CCSD(T)": -6.8}, "spread_across_methods_in_powers_of_ten": 2.4, "in_ωB97M-V": {"set_by": "the saddle", "ΔH_kJ_per_mol": 270, "log10_of_the_prefactor_of_exp(−ΔH/RT)_per_s": 13.3}}}, "species": [{"species": "GaH2Me", "name": "dihydrido(methyl)gallium", "formula": "CH5Ga", "spin": "singlet", "starts_relaxed": {"by the learned potential": 24, "by DFT, until clearly higher": 3}, "in_PBE0-D3(BJ)": {"bonds_to_the_centre": [{"ligand": "H", "count": 2, "distances_Å": {"Ga–H": 1.56}, "bond_order": 0.94, "relaxed_force_constant_N_per_m": 221, "ligand's_intrinsic_charge_e": -0.17}, {"ligand": "Me", "count": 1, "distances_Å": {"Ga–C": 1.954}, "bond_order": 0.92, "relaxed_force_constant_N_per_m": 236, "ligand's_intrinsic_charge_e": -0.3}], "angles_degrees": {"C–Ga–H": [120, 121], "H–Ga–H": [119]}, "centre's_charge_e": {"intrinsic": 0.64, "Bader": 1.22}, "dipole_moment_D": 0.7, "highest_filled_level_eV": -8.03, "orbital_gap_eV": 6.65, "zero_point_energy_kJ_per_mol": 126.7, "entropy_at_298_K_J_per_mol_K": 279, "strongest_harmonic_infrared_bands_[cm⁻¹,km/mol]": [[578, 40], [740, 98], [776, 140], [787, 70], [1959, 419]], "atoms_Å": "Ga 0.000 0.000 0.000; H -0.813 -0.386 -1.274; H -0.731 0.032 1.377; C 1.892 0.467 -0.143; H 2.393 -0.119 -0.914; H 1.971 1.519 -0.435; H 2.420 0.346 0.803"}}, {"species": "GaH", "name": "gallium monohydride", "formula": "HGa", "spin": "singlet", "spins_tried": ["singlet", "triplet"], "starts_relaxed": {"by the learned potential": 14, "by DFT, until clearly higher": 2}, "in_PBE0-D3(BJ)": {"bonds_to_the_centre": [{"ligand": "H", "count": 1, "distances_Å": {"Ga–H": 1.674}, "bond_order": 0.96, "relaxed_force_constant_N_per_m": 145, "ligand's_intrinsic_charge_e": -0.2}], "centre's_charge_e": {"intrinsic": 0.2, "Bader": 0.51}, "dipole_moment_D": 0.47, "highest_filled_level_eV": -5.97, "orbital_gap_eV": 4.27, "zero_point_energy_kJ_per_mol": 9.4, "entropy_at_298_K_J_per_mol_K": 200, "strongest_harmonic_infrared_bands_[cm⁻¹,km/mol]": [[1572, 852]], "atoms_Å": "Ga 0.000 0.000 0.000; H -1.279 0.527 0.943"}}, {"species": "CH4", "name": "methane", "formula": "CH4", "smiles": "C", "spin": "singlet"}], "run_times": ["search over shapes, conformers and spins, with the learned potential OrbMol-v2, 3 runs (2 to 7 atoms): 13 to 47 s each on 4 vCPUs (AMD EPYC).", "PBE0-D3(BJ) relaxations and vibrations, in our DFT code, 3 runs (2 to 7 atoms): 7 to 102 s each on 4 vCPUs (AMD EPYC).", "single points in four functionals, with PBE0's charges and bond orders, in our DFT code, 4 runs (2 to 7 atoms): 14 to 54 s each on 4 vCPUs (AMD EPYC).", "CCSD(T) in a triple-zeta basis, and MP2 in a quadruple-zeta one, in our DFT code, 2 runs (7 atoms): 10 to 15 s each on 8 vCPUs (AMD EPYC).", "CCSD(T) in a triple-zeta basis, and MP2 in a quadruple-zeta one, in our DFT code, 2 runs (2 to 5 atoms): 5 s each on 4 vCPUs (AMD EPYC).", "search for the saddle point, with the learned potential OrbMol-v2 (7 atoms): 49 s on 4 vCPUs (Intel Xeon).", "PBE0-D3(BJ) saddle search and vibrations, in our DFT code (7 atoms): 71 s on 4 vCPUs (AMD EPYC)."]}